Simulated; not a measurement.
{"formula": "KCu2NbSe4", "space_group": "Ama2", "property": "point defect", "of": {"defect": "K on Cu's site", "site_is_one_of": [["Cu", "4a", 0, 0, 0.2634], ["Cu", "4b", 0.25, 0.3929, 0.2453]]}, "method": {"name": "HSE06 supercell at one k-point, with the atoms held where r²SCAN+rVV10 left them after a search in PBEsol, and corrected for its size", "program": "VASP 6.6.1, with our DFT code for the band gap and the permittivities, and pydefect 0.10.1 for the correction"}, "notes": ["Charges from +2 to −2 were calculated, in a supercell of 48 atoms whose images lie 9.5 Å apart. There, at one mean-value k-point, away from Γ, VASP relaxed 18 defect structures with PBEsol, and then, with r²SCAN+rVV10, the best at each charge that the defect held. A relaxation stops, often at its first step in the second functional, once it is predicted to gain under 4 meV more in the first or 8 meV in the second, and that gain is counted. One that runs out of steps may have up to 50 meV left. The size correction (after Kumagai and Oba) uses a static permittivity of 8.4 to 14.1 by axis.", "VASP then ran HSE06 on one of the defect's structures and on the perfect cell, with the atoms held. Those are the states that were stable in r²SCAN or might become so, and the hybrid hasn't tested any other charge. The valence-band top is the perfect cell's highest level, moved by r²SCAN's step from its k-point to the true top, and the gap of 2.2 eV is HSE06's by our DFT code.", "An electron that might trap itself beside it wasn't sought. Only the nearest neighbours are listed, so longer bonds may be left out.", "The remaining notes are on the crystal's structure and ground state.", "r²SCAN+rVV10 puts Cu's and Ag's filled d levels too high, so such a compound's gap is typically 0.6 to 1.1 eV too narrow, and can close."], "caution": "Some of these results are doubtful; see the notes after them.", "values": {"host_band_gap_eV": 2.21, "stable_charges": [0], "transition_levels": []}, "structure": {"cell": {"a": 7.62, "b": 18.814, "c": 5.639}, "sites": [["K", "4b", 0.25, 0.1822, 0], ["Cu", "4a", 0, 0, 0.2634], ["Cu", "4b", 0.25, 0.3929, 0.2453], ["Nb", "4b", 0.25, 0.3895, 0.7454], ["Se", "4b", 0.25, 0.2868, 0.4904], ["Se", "4b", 0.25, 0.4972, 0.4972], ["Se", "8c", 0.0089, 0.1076, 0.4964]], "relaxed_in": "r²SCAN+rVV10", "starting_structure": "a measured one from the Crystallography Open Database"}, "ground_state": {"method": "r²SCAN+rVV10", "program": "our DFT code", "energy_above_hull_meV_per_atom": 0, "magnetic_order": "none"}, "notes_on_the_results": {"notes": ["The defect is neutral at every Fermi level, with no level found in the gap. No positive state was found to be stable in the gap. No negative state was found to be stable in the gap.", "Counting from the valence-band top, the study from r²SCAN+rVV10's energies, in the same gap, has no level in the gap.", "At a charge of 0, it has 4 Se at 2.92 to 3.28 Å, 1 Nb at 3.26 Å, 1 K at 3.33 Å and 1 Cu at 3.43 Å, where Cu had 4 Se at 2.42 Å and 2 Nb at 2.82 Å (of which 1 Nb is now 3.84 Å away and 1 Se is now 3.69 Å away), and lies 1.8 Å off the site, and one Se atom has moved 1.2 Å away from the defect's site.", "At a charge of 0 at least one starting structure didn't settle, or rearranged the whole cell, and is left out. It didn't settle on every site, so a lower one may have been missed."], "on_the_method": {"known_error": "This sort of defect wasn't checked systematically, but donors' levels deeper than 0.1 eV were 0.3 eV from measured ones on average, and anion vacancies' 0.5 eV."}}, "run_times": {"this_property": ["Our DFT code, r²SCAN single point, 2 runs (16 atoms): 21 s (24 k-points) and 43 s (120 k-points) on 4 vCPUs (AMD EPYC).", "Our DFT code, r²SCAN single point with band energies (16 atoms, 24 k-points, bands at 50 k-points): 20 s on 16 vCPUs (AMD EPYC).", "Our DFT code, r²SCAN single point with band energies (16 atoms, 24 k-points, bands at 18 k-points): 38 s on 4 vCPUs (AMD EPYC).", "Our DFT code, HSE06 single point with band energies (16 atoms, 36 k-points, bands at 3 k-points): 4.2 min on 16 vCPUs (AMD EPYC).", "Our DFT code, r²SCAN single point with band energies (16 atoms, 48 k-points, bands at 4 k-points): 33 s on 4 vCPUs (Intel Xeon).", "Our DFT code, r²SCAN DFPT Γ-point phonons, permittivity and Born charges with their ground state (16 atoms, 48 k-points, further k-points of its own for the field's response): 1.9 min on 16 vCPUs (AMD EPYC).", "Our DFT code, r²SCAN DFPT Γ-point phonons with their ground state (16 atoms, 162 k-points): 2.4 min on 16 vCPUs (AMD EPYC).", "pydefect, finite-size charge corrections, 14 runs: 2 to 4 s each on 4 vCPUs (AMD EPYC), summing to 42 s.", "Its runs, timed or not, include those on the perfect crystal, and the semilocal search for the defect's structures."]}}